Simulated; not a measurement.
{"formula": "TiNi", "space_group": "Cmcm", "property": "plasma frequency and Fermi velocity", "method": {"name": "r²SCAN", "program": "The DFT code and BoltzTraP2 26.3.1", "known_error": "In our tests on 28 metals, its plasma frequencies missed the measured ones by 13% in the median and were mostly too high, most of all in the magnets Fe and FeSn, at 1.7 and 2.6 times the measured."}, "notes": ["BoltzTraP2 interpolated the bands from 1050 irreducible k-points. The sums over the Fermi surface are at 300 K, without spin–orbit coupling. The plasma frequency is Drude's, unscreened. All electrons are taken to have one mean free path λ, which isn't calculated. Correlations that make electrons heavier are left out."], "structure": {"cell": {"a": 2.903, "b": 9.371, "c": 3.976}, "sites": [["Ti", "4c", 0, 0.1422, 0.25], ["Ni", "4c", 0, 0.4147, 0.25]], "relaxed_in": "r²SCAN", "starting_structure": "a measured one from the Crystallography Open Database"}, "values": {"plasma_frequency_eV": 2.94, "rms_fermi_velocity_1e5_m_per_s": 3.54, "resistivity_times_mean_free_path_1e-16_ohm_m2": 21.4, "lowest_plasma_frequency_eV": 2.54, "highest_plasma_frequency_eV": 3.25, "resistivity_times_mean_free_path_along_best_axis_1e-16_ohm_m2": 18.2, "resistivity_times_mean_free_path_along_worst_axis_1e-16_ohm_m2": 28.9}, "ground_state": {"method": "r²SCAN", "program": "dft", "energy_above_hull_meV_per_atom": 0, "magnetic_order": "none"}, "notes_on_the_results": {"notes": ["The plasma frequency is 3.25 eV along a, 2.99 along c and 2.54 along b, with a root mean square of 2.94.", "The resistivity times λ is 18.2 × 10⁻¹⁶ Ω m² along a, 19.9 along c and 28.9 along b, with a harmonic mean of 21.4.", "The remaining notes are on the crystal's structure and ground state.", "The crystal's relaxation began in space group P2_1/m with 4 atoms in the primitive cell, and ended within 0.03 Å of the higher symmetry of space group Cmcm."]}, "run_times": {"this_property": ["r²SCAN single point with band energies, 2 runs (4 atoms, 756 k-points): 9 s (bands at 320 k-points) and 10 s (bands at 369 k-points) on 4 vCPUs (AMD EPYC).", "r²SCAN single point with band energies (4 atoms, 756 k-points, bands at 1,050 k-points): 11 s on 16 vCPUs (AMD EPYC).", "BoltzTraP2, band interpolation and Boltzmann transport, 2 runs (4 atoms, 4 bands): 5 s (369 irreducible k-points) and 7 s (1,050 irreducible k-points) on 4 vCPUs (AMD EPYC).", "Together these used 5.0 vCPU-minutes."]}}